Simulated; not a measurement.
{"formula": "CuInMo2O8", "space_group": "C2/c", "property": "quasiparticle band gap", "method": {"name": "G₀W₀ from r²SCAN with the DFT code's correction for the incomplete basis, without phonons or spin–orbit coupling, but for the values that name the coupling", "program": "The DFT code, with the basis correction from", "known_error": "In our tests on 40 compounds of Cu, G₀W₀ from r²SCAN with the basis correction and the self-energy's diagonal alone missed 26 measured band gaps by 0.3 eV on average (by 14% in the median) and by 0.8 at worst, and was too wide in 6 and too narrow in 20. It lay from 0.19 eV below to 0.78 eV above the 14 measured optical gaps, which excitons can lower, and differed from them by 7% in the median. Spin–orbit coupling was included in those tests."}, "notes": ["For the gap with spin–orbit coupling, each band edge is moved as the coupling moves it in r²SCAN.", "Coordinates of k are in the reciprocal axes of the conventional cell."], "values": {"band_gap_eV": 0.71, "gap_type": "indirect", "valence_top_at": "near k = (0.67, 0, −0.48)", "conduction_bottom_at": "zone-boundary point k = (0, 1, 0)", "least_direct_gap_eV": 0.8, "least_direct_gap_at": "near k = (0.72, 0.04, 0.31)", "numerical_error_eV": 0.26, "quasiparticle_weight_at_valence_top": 0.56, "quasiparticle_weight_at_conduction_bottom": 0.67, "gap_between_the_same_states_in_r²SCAN_eV": 0.55, "gap_between_the_same_states_with_bare_exchange_eV": 10.5, "band_gap_with_spin_orbit_eV": 0.69, "conduction_bottom_with_spin_orbit_at": "near k = (0.06, 1, 0.14)", "least_direct_gap_with_spin_orbit_eV": 0.79}, "structure": {"cell": {"a": 9.552, "b": 11.612, "c": 4.94, "beta": 91.05}, "sites": [["Cu", "4e", 0, 0.1559, 0.25], ["In", "4e", 0, 0.6571, 0.25], ["Mo", "8f", 0.2398, 0.0915, 0.7515], ["O", "8f", 0.1175, 0.1883, 0.5927], ["O", "8f", 0.1299, 0.3152, 0.1018], ["O", "8f", 0.1456, 0.4489, 0.5556], ["O", "8f", 0.1397, 0.0518, 0.0567]], "relaxed_in": "r²SCAN", "starting_structure": "a measured one from the Crystallography Open Database"}, "ground_state": {"method": "r²SCAN", "program": "dft", "energy_above_hull_meV_per_atom": 0, "band_gap_eV": 0.54, "magnetic_order": "none"}, "notes_on_the_results": {"notes": ["On 16 k-points, with the screening and the empty bands cut off at 100 eV, G₀W₀'s gap is an unconverged 0.79 eV between the final edge states. Extrapolating the mesh, from 8 and 16 points, changes that by −0.06 eV. The DFT code's own correction for the incomplete basis, taken from two further runs on that finer mesh, one without it and one with it and with the program's own choice of bands and screening cutoff, changes it by −0.02 eV. An edge lies between the mesh's points, where the correction is interpolated. The numerical error is about ±0.26 eV, mostly from the basis. The basis's share of that error isn't measured for this crystal, but is taken as 40% of the correction, and at least 0.25 eV.", "With a quasiparticle's weight this low, the one-step correction is unreliable.", "The compact d levels of Cu converge very slowly with the basis in GW, so where they form a band edge, the gap rests on the DFT code's correction for that basis, and may be off by a few tenths of an eV.", "Spin–orbit coupling changes r²SCAN's gap by under 0.02 eV.", "As is usual, this G₀W₀ takes only the self-energy's diagonal, and linearises the quasiparticle equation. The weights Z are from the runs without the basis correction.", "The DFT code gives the quasiparticle levels and their correction for the basis, and our own scripts extrapolate them in k-points and interpolate them onto a denser mesh of k-points."]}, "run_times": {"this_property": ["G₀W₀@r²SCAN quasiparticle energies with their ground state (24 atoms, 8 k-points, 730 bands, 100 eV screening cutoff): 34 s on 4 vCPUs (AMD EPYC).", "G₀W₀@r²SCAN quasiparticle energies with their ground state (24 atoms, 16 k-points, 730 bands, 100 eV screening cutoff): 20 s on 16 vCPUs (AMD EPYC).", "r²SCAN single point with band energies, 2 runs (24 atoms, 80 k-points, bands at 4 k-points): 7 to 8 s each on 16 vCPUs (AMD EPYC).", "G₀W₀@r²SCAN quasiparticle energies without the basis correction, with their ground state (24 atoms, 16 k-points, 730 bands, 100 eV screening cutoff): 53 s on 4 vCPUs (Intel Xeon).", "G₀W₀@r²SCAN quasiparticle energies with the basis correction, with their ground state (24 atoms, 16 k-points, 500 bands, 101 eV screening cutoff): 59 s on 4 vCPUs (Intel Xeon).", "r²SCAN+SOC single point with band energies (24 atoms, 54 k-points, with a search for the band edges over many further k-points): 26 s on 16 vCPUs (AMD EPYC).", "Together these used 26 vCPU-minutes."]}}